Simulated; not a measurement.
{"formula": "C10H8N2S", "space_group": "P-1", "property": "refractive index and optical absorption", "method": {"name": "r²SCAN+rVV10 by independent particles, moved to HSE06's gap, without excitons, local fields, phonons or spin–orbit coupling", "program": "dft", "known_error": "In our tests on three crystals of molecules or rare-gas atoms the refractive index was 6 to 9% too high, partly because their relaxed cells are denser than the measured ones."}, "notes": ["Local fields, which are strong in a molecule or a molecular ion, would lower the index most along its bonds, and can halve the birefringence.", "The onsets rest on HSE06's gap, which is too narrow in such crystals, and leave out excitons, which lower a real edge and so take back much of that error, or reverse it. In our two tests, that gap lay 0.3 and 0.4 eV above the measured edge of absorption.", "Coordinates of k are in the reciprocal axes of the conventional cell.", "The remaining notes are on the crystal's structure and ground state.", "In a crystal of molecules, the gap in r²SCAN+rVV10 was typically 35 to 45% narrower than by G₀W₀ in our tests."], "structure": {"cell": {"a": 5.575, "b": 8.06, "c": 10.296, "alpha": 105.11, "beta": 105.92, "gamma": 97.87}, "sites": [["C", "2i", 0.0085, 0.4172, 0.2344], ["C", "2i", 0.0652, 0.7484, 0.5756], ["C", "2i", 0.1145, 0.9139, 0.1996], ["C", "2i", 0.1773, 0.8523, 0.0773], ["C", "2i", 0.2028, 0.4249, 0.3552], ["C", "2i", 0.2348, 0.6824, 0.7915], ["C", "2i", 0.2731, 0.765, 0.6937], ["C", "2i", 0.3862, 0.7734, 0.0852], ["C", "2i", 0.444, 0.8295, 0.3335], ["C", "2i", 0.4779, 0.2385, 0.7827], ["H", "2i", 0.0478, 0.0242, 0.8047], ["H", "2i", 0.0471, 0.4861, 0.1623], ["H", "2i", 0.0897, 0.8148, 0.4991], ["H", "2i", 0.0642, 0.8655, 0.9784], ["H", "2i", 0.3144, 0.2989, 0.7693], ["H", "2i", 0.3949, 0.5013, 0.3789], ["H", "2i", 0.4595, 0.842, 0.7091], ["H", "2i", 0.4505, 0.1781, 0.5634], ["N", "2i", 0.1694, 0.3436, 0.449], ["N", "2i", 0.2427, 0.9042, 0.3267], ["S", "2i", 0.4976, 0.699, 0.941]], "relaxed_in": "r²SCAN+rVV10", "starting_structure": "a measured one from the Crystallography Open Database"}, "values": {"refractive_index_at_long_wavelengths": 1.88, "electronic_permittivity": 3.52, "refractive_index_at_589_nm": 1.94, "refractive_index_at_589_nm_by_polarisation": {"nearly perpendicular to the ac plane": 1.7, "at 5° from a": 1.95, "at 17° from c": 2.14}, "birefringence_at_long_wavelengths": 0.379, "birefringence_at_589_nm": 0.434, "abbe_number": 19, "onset_of_direct_absorption_at_1_per_μm_eV": 4.19, "onset_above_band_gap_eV": 0.17, "onset_of_direct_absorption_at_10_per_μm_eV": 4.2, "direct_absorption_at_589_nm_per_μm": 0, "efficiency_of_an_ideal_solar_cell_0.5_μm_thick_by_direct_absorption_percent": 0.0}, "ground_state": {"method": "r²SCAN+rVV10", "program": "dft", "energy_above_hull_meV_per_atom": 253, "magnetic_order": "none"}, "notes_on_the_results": {"notes": ["Every transition is moved up by 0.81 eV, which makes the least direct gap 4.19 eV, as in HSE06. The band gap in HSE06 is 4.01 eV, and without phonons nothing is absorbed between the two.", "The transition across r²SCAN+rVV10's least direct gap, at a point near k = (−0.38, 0.45, 0.27), is weak: its Kane energy 2|p|²/m is 0.44 eV, as a mean over polarisations. The first transition at that point whose mean Kane energy is 1 eV or more lies 0.56 eV higher. But absorption is strong just above that gap, so the transition across the least direct gap doesn't describe the edge.", "Some polarisation reaches 1 per μm at 4.19 eV, and at 4.31 eV all of them do, a spread of 0.12 eV. The first polarisation lies nearly perpendicular to the ab plane and the last at 9° from b, 82° apart.", "Up to 11 eV, the mean ε₂, smoothed by 0.1 eV, has a peak of 4.5 at 6.1 eV."]}, "run_times": {"this_property": ["HSE06 single point with band energies (42 atoms, 18 k-points, bands at 7 k-points): 19 s on 16 vCPUs (AMD EPYC).", "r²SCAN+rVV10 single point with independent-particle optics (42 atoms, 45 k-points, 166 bands, k·p interpolation between the k-points): 29 s on 16 vCPUs (AMD EPYC).", "r²SCAN+rVV10 single point with independent-particle optics (42 atoms, 45 k-points, 1 k-point for the optics, 59 empty bands): 22 s on 16 vCPUs (AMD EPYC).", "Together these used 19 vCPU-minutes."]}}